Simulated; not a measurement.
{"formula": "LaB2C2", "space_group": "P4/mbm", "property": "surface energy and work function", "of": {"face": "(0 0 1)", "termination": "half a plane of La, with B2C2 at 2.00 Å beneath it as cut"}, "method": {"name": "r²SCAN on a slab", "program": "dft", "known_error": "In our r²SCAN tests, work functions were 0.2 eV too low on average and up to 0.7 (37 faces of 16 crystals), and five elements' mean surface energies within 21% of measurement; compounds' are untested."}, "notes": ["Those differ slightly, which adds to the error of any difference between the runs, and can by itself fail a check.", "The surface stress is rough: in our test on one face of a metal, it went from 0.8 to 1.9 N/m with the mesh and the thickness.", "The cut leaves half of one plane on each side, and a face that ends in a whole plane can have very different values.", "The cut breaks 27.5 La–B (2.89 Å) and 27.5 La–C (2.84 Å) bonds per nm², for the two new faces together.", "The slab is bare and stoichiometric. A learned potential (PET-OMat) chose its cut and starting positions, from which r²SCAN relaxed it. A reconstruction may have been missed, and no other thickness was tried."], "structure": {"cell": {"a": 5.39, "c": 4}, "sites": [["La", "2a", 0, 0, 0], ["B", "4h", 0.1379, 0.6379, 0.5], ["C", "4h", 0.339, 0.839, 0.5]], "relaxed_in": "r²SCAN", "starting_structure": "a measured one from the Crystallography Open Database", "slab": {"atoms": 30, "thickness_A": 12.0, "surface_cell": {"a": 5.39, "b": 5.39, "gamma": 90.0}}}, "values": {"surface_energy_J_per_m2": 1.5, "work_function_eV": 2.52, "tensile_surface_stress_averaged_over_directions_N_per_m": 1.6, "outer_atoms_move_out_from_slab_middle_A": {"La": -0.3}}, "ground_state": {"method": "r²SCAN", "program": "dft", "energy_above_hull_meV_per_atom": 0, "magnetic_order": "none"}, "notes_on_the_results": {"notes": ["Another cut of this face gives 1.79 J/m², as the mean of its two sides."]}, "run_times": {"this_property": ["The learned potential PET-OMat, first guess at the structure, which DFT may not use (10 atoms): 8 s on 4 vCPUs (Intel Xeon).", "The learned potential PET-OMat, screening and relaxations of candidate slabs, 3 runs (at most 112 atoms): from 2.0 min (1 face) to 7.8 min (12 faces) on 16 vCPUs (AMD EPYC), summing to 12 min.", "r²SCAN relaxation in a fixed cell, 6 runs (cell with vacuum): from 17 s (30 atoms, 49 k-points, 5 steps) to 95 s (80 atoms, 21 k-points, 7 steps) on 16 vCPUs (AMD EPYC), summing to 5.7 min.", "r²SCAN single point, 10 runs: from 8 s (10 atoms, 2,057 k-points) to 1.8 min (80 atoms, 55 k-points, cell with vacuum) on 16 vCPUs (AMD EPYC), summing to 6.8 min.", "r²SCAN single point (30 atoms, 121 k-points, cell with vacuum): 40 s on 16 vCPUs (AMD EPYC).", "Together these used 6.8 vCPU-hours.", "These runs were for 6 cuts of its faces together."]}}